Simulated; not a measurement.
{"title": "The residual resistivity of Mo (bcc) with Si on sites of Mo, 12.0 for each 100 of all its sites", "composition, at.%": {"Mo": 88.0, "Si": 12.0}, "the perfect crystal": "Mo (bcc), Im-3m (229)", "series": ["The residual resistivity of Mo (bcc) with Si on sites of Mo", "The residual resistivity of Mo (bcc) with defects, about 12 for each 100 of all the crystal's sites", "The residual resistivity of metals with Si on sites of the host, about 12 for each 100 of all the crystal's sites"], "method": "The Kubo–Greenwood formula, summed by our own script on the levels and velocities of plane-wave PAW DFT in VASP 6.6.1, in r²SCAN, PBEsol and LDA, all on structures that PBEsol relaxed at 400 eV on 2×2×2 k-points. Each method has one self-consistent run on each cell, on 8 other inequivalent k-points, at 400 eV, with a Gaussian smearing of 0.1 eV and the PBE PAW datasets Si and Mo. The runs have no spin, and no moments were tried. A periodic cell conducts perfectly by itself, so each one's conductivity, as a mean over directions, was summed with an added scattering rate η of 0.1 to 0.5 eV (a Lorentzian's half width), and fitted to 1/(ρ + aη) + cη. The result is the cells' mean ρ, and the extrapolation is our own. The atoms are at rest, so it leaves out phonons, as well as grain boundaries, surfaces, spin–orbit coupling and localisation beyond the cell.", "structures found by": "Three supercells of different shapes each had 200 Mo sites. In each, 24 random Mo atoms were replaced by Si. Each cell was shaken and relaxed on the learned potential PET-MAD, and PBEsol then relaxed its atoms and its cell. The disorder is frozen in, and wasn't annealed. We didn't calculate whether the crystal would hold so much, or would hold it in this form, so a real film may instead have other defects, clusters or a second phase.", "our tests": "We compared about 680 of our results with about 3 defects for each 100 sites, in PBEsol, with the dilute limit by another method and program, which they needn't match exactly. In hosts with ample carriers, about 530 defects with no spin gave a median of 0.99 times that limit, with four fifths between 0.78 and 1.22 times, and all between 0.3 and 2.5. Another 70 weak scatterers, whose limit is under 5 µΩ·cm, gave 0.8 to 2.3 times, and 34 that were run with spin 0.2 to 1.9. In semimetals and other hosts with few carriers, 46 gave 0.1 to 3.3 times. That leaves out the cases that we call unresolved and ten whose guests lay in another place, and no larger amount was compared. The functionals share these errors, so their spread is no bound on them.", "lab check": "This method narrowly passed its lab check on crystals. r²SCAN (or PBEsol, for three with moments) was off by a factor of 1.32 on average, where our limit for passing is 1.35, against the measured residual resistivities of 21 crystals with 2 to 26% of vacancies or solutes. It gave 0.6 to 1.3 times the measured value, but 3.5 times for one nitride whose perfect crystal is unstable. It put in the right order all ten pairs that differ only in amount, and whose measured values differ by over 20%. None had interstitials or exchanged atoms, and none was of NiAl, TiN, Ru, Mo, Rh or Ir.", "results": {"r²SCAN": {"the residual resistivity, in µΩ·cm": 92.4, "the same from each cell alone, µΩ·cm": [98.5, 92.6, 85.9], "the same from η of 0.2 to 0.6 eV, µΩ·cm": 92.9, "the same for the perfect crystal, which should give zero, µΩ·cm": 0.1, "states at the Fermi level, per eV and atom": 0.53, "the perfect crystal's states there": 0.52}, "PBEsol": {"the residual resistivity, in µΩ·cm": 87.6, "the same from each cell alone, µΩ·cm": [92.7, 87.2, 82.7], "the same from η of 0.2 to 0.6 eV, µΩ·cm": 88.2, "the same for the perfect crystal, which should give zero, µΩ·cm": 0.1, "states at the Fermi level, per eV and atom": 0.57, "the perfect crystal's states there": 0.57}, "LDA": {"the residual resistivity, in µΩ·cm": 86.1, "the same from each cell alone, µΩ·cm": [91.3, 85.7, 81.3], "the same from η of 0.2 to 0.6 eV, µΩ·cm": 86.6, "the same for the perfect crystal, which should give zero, µΩ·cm": 0.1, "states at the Fermi level, per eV and atom": 0.58, "the perfect crystal's states there": 0.57}}, "the methods' range, as % of their mean": 7, "the resistivity over the number of defects for each 100 of all the sites, µΩ·cm": {"r²SCAN": 7.7, "PBEsol": 7.3, "LDA": 7.2}, "each element's rough share of the states at the Fermi level within the atoms' spheres, in r²SCAN, %": {"Mo": 99, "Si": 1}, "the relaxed cells, in PBEsol": {"density, g/cm³": 9.81, "the perfect crystal's density, g/cm³": 10.5, "swelling over the perfect crystal with as many sites, % by volume (unsure by 0.5 points or more)": -2.3, "the largest principal strain of any cell against the perfect crystal, at equal volumes, % (unsure by up to 2 points)": 0.3, "rms move of the atoms from their sites, Å": 0.05, "shortest and typical distance from an atom of the first element to the nearest of the second, Å": {"Si–Si": [2.67, 3.02], "Si–Mo": [2.59, 2.64], "Mo–Mo": [2.58, 2.65]}}, "the first cell": {"vectors, Å": [[-3.099, -6.19, -12.424], [3.103, -12.372, 6.207], [-13.911, -1.538, 4.646]], "atoms, Å": [["Si", -1.52, -14.0, -7.81], ["Si", -12.4, -12.39, -6.13], ["Si", -12.38, -18.53, 0.03], ["Si", -9.31, -15.48, -3.06], ["Si", -13.85, -13.86, -1.59], ["Si", -9.3, -9.31, -6.25], ["Si", -1.59, -7.79, -7.8], ["Si", 0.03, -12.35, -3.11], ["Si", -6.18, -15.46, 3.09], ["Si", 0.02, -12.35, 0.06], ["Si", -13.91, -7.65, -1.6], ["Si", -12.34, -9.32, -0.04], ["Si", -3.04, -6.19, -3.19], ["Si", -3.09, -12.35, 3.11], ["Si", -12.41, -9.24, 3.15], ["Si", -10.75, -10.85, 4.7], ["Si", -3.06, -6.18, 0.06], ["Si", -6.18, -12.44, 6.2], ["Si", -9.37, -6.22, 3.02], ["Si", -6.12, -6.18, 3.09], ["Si", -1.54, -1.54, -1.55], ["Si", -9.23, -12.34, 9.22], ["Si", -6.2, -9.18, 6.11], ["Si", -1.61, -7.75, 4.65], ["Mo", -9.33, -18.54, -3.15], ["Mo", -7.76, -17.0, -4.69], ["Mo", -6.24, -15.48, -6.22], ["Mo", -6.22, -18.59, -3.14], ["Mo", -4.62, -17.01, -4.68], ["Mo", -3.1, -15.46, -6.23], ["Mo", -1.49, -16.99, -4.67], ["Mo", -13.91, -13.94, -4.62], ["Mo", -13.89, -16.99, -1.58], ["Mo", -12.35, -15.5, -3.12], ["Mo", -10.8, -13.92, -4.65], ["Mo", -9.34, -12.38, -6.26], ["Mo", -7.72, -10.83, -7.76], ["Mo", -6.19, -9.28, -9.32], ["Mo", -4.63, -7.72, -10.93], ["Mo", -10.84, -17.04, -1.55], ["Mo", -7.74, -13.93, -4.67], ["Mo", -6.2, -12.37, -6.22], ["Mo", -4.63, -10.87, -7.76], ["Mo", -3.11, -9.3, -9.33], ["Mo", -7.74, -17.03, -1.56], ["Mo", -6.23, -15.47, -3.11], ["Mo", -4.63, -13.91, -4.72], ["Mo", -3.08, -12.39, -6.23], ["Mo", -1.53, -10.85, -7.77], ["Mo", -4.64, -17.01, -1.57], ["Mo", -3.11, -15.45, -3.12], ["Mo", -1.52, -13.89, -4.74], ["Mo", -0.02, -15.38, -3.11], ["Mo", -15.45, -9.24, -6.2], ["Mo", -13.94, -7.73, -7.76], ["Mo", -13.93, -10.82, -4.66], ["Mo", -12.34, -9.34, -6.21], ["Mo", -10.86, -7.74, -7.77], ["Mo", -12.34, -12.37, -3.15], ["Mo", -10.82, -10.83, -4.65], ["Mo", -7.72, -7.73, -7.77], ["Mo", -6.21, -6.17, -9.34], ["Mo", -12.37, -15.45, -0.02], ["Mo", -10.87, -13.92, -1.56], ["Mo", -9.26, -12.41, -3.11], ["Mo", -7.73, -10.83, -4.66], ["Mo", -6.22, -9.28, -6.21], ["Mo", -4.6, -7.75, -7.8], ["Mo", -3.13, -6.18, -9.3], ["Mo", -10.83, -17.0, 1.55], ["Mo", -9.27, -15.47, -0.04], ["Mo", -7.73, -13.91, -1.55], ["Mo", -6.16, -12.37, -3.12], ["Mo", -4.62, -10.83, -4.67], ["Mo", -3.11, -9.29, -6.22], ["Mo", -7.74, -17.03, 1.54], ["Mo", -6.17, -15.48, 0.02], ["Mo", -4.63, -13.91, -1.59], ["Mo", -3.04, -12.34, -3.1], ["Mo", -1.52, -10.83, -4.67], ["Mo", -3.08, -15.46, -0.02], ["Mo", -1.54, -13.9, -1.56], ["Mo", 0.0, -15.41, -0.01], ["Mo", -13.92, -7.74, -4.63], ["Mo", -12.43, -6.22, -6.23], ["Mo", -13.92, -10.84, -1.57], ["Mo", -12.4, -9.27, -3.08], ["Mo", -10.84, -7.75, -4.66], ["Mo", -9.31, -6.23, -6.22], ["Mo", -12.35, -12.33, -0.01], ["Mo", -10.81, -10.84, -1.56], ["Mo", -9.28, -9.27, -3.15], ["Mo", -7.72, -7.74, -4.65], ["Mo", -6.19, -6.18, -6.23], ["Mo", -4.65, -4.63, -7.78], ["Mo", -12.35, -15.45, 3.12], ["Mo", -10.88, -13.92, 1.54], ["Mo", -9.28, -12.37, 0.01], ["Mo", -7.72, -10.82, -1.55], ["Mo", -6.17, -9.27, -3.09], ["Mo", -4.6, -7.73, -4.69], ["Mo", -3.07, -6.16, -6.2], ["Mo", -9.23, -15.45, 3.07], ["Mo", -7.75, -13.91, 1.55], ["Mo", -6.17, -12.36, 0.0], ["Mo", -4.61, -10.82, -1.57], ["Mo", -3.06, -9.23, -3.12], ["Mo", -1.46, -7.73, -4.72], ["Mo", -4.64, -13.91, 1.52], ["Mo", -3.05, -12.35, 0.03], ["Mo", -1.51, -10.81, -1.57], ["Mo", -13.88, -10.83, 1.56], ["Mo", -1.53, -13.92, 1.56], ["Mo", 1.57, -13.91, 1.59], ["Mo", -15.47, -6.19, -3.17], ["Mo", -12.36, -6.16, -3.11], ["Mo", -10.83, -7.74, -1.57], ["Mo", -9.25, -6.16, -3.09], ["Mo", -7.73, -4.65, -4.67], ["Mo", -12.35, -12.33, 3.1], ["Mo", -10.82, -10.82, 1.57], ["Mo", -9.29, -9.28, -0.03], ["Mo", -7.72, -7.73, -1.55], ["Mo", -6.13, -6.17, -3.1], ["Mo", -4.64, -4.63, -4.68], ["Mo", -10.86, -13.9, 4.64], ["Mo", -9.25, -12.35, 3.12], ["Mo", -7.73, -10.82, 1.56], ["Mo", -6.18, -9.27, 0.01], ["Mo", -4.59, -7.71, -1.56], ["Mo", -1.52, -4.61, -4.7], ["Mo", -9.26, -15.45, 6.19], ["Mo", -7.75, -13.92, 4.64], ["Mo", -6.14, -12.38, 3.13], ["Mo", -4.64, -10.82, 1.53], ["Mo", -3.07, -9.23, -0.01], ["Mo", -1.48, -7.7, -1.56], ["Mo", -4.61, -13.94, 4.65], ["Mo", -1.53, -10.8, 1.55], ["Mo", 0.03, -9.31, 0.0], ["Mo", -1.49, -13.9, 4.65], ["Mo", -0.02, -12.39, 3.08], ["Mo", -12.32, -12.35, 6.22], ["Mo", -13.92, -4.63, -1.57], ["Mo", -13.94, -7.75, 1.52], ["Mo", -12.37, -6.19, -0.01], ["Mo", -10.83, -4.65, -1.56], ["Mo", -10.9, -7.78, 1.52], ["Mo", -9.26, -6.18, 0.06], ["Mo", -7.71, -4.65, -1.55], ["Mo", -6.22, -3.06, -3.11], ["Mo", -9.32, -9.23, 3.1], ["Mo", -7.72, -7.73, 1.55], ["Mo", -6.13, -6.19, 0.03], ["Mo", -4.62, -4.64, -1.56], ["Mo", -3.1, -3.14, -3.11], ["Mo", -10.82, -13.91, 7.73], ["Mo", -9.2, -12.35, 6.24], ["Mo", -7.75, -10.81, 4.66], ["Mo", -6.2, -9.24, 3.15], ["Mo", -4.62, -7.75, 1.56], ["Mo", -1.52, -4.62, -1.55], ["Mo", -7.72, -13.95, 7.76], ["Mo", -4.67, -10.82, 4.66], ["Mo", -3.1, -9.33, 3.1], ["Mo", -1.5, -7.74, 1.58], ["Mo", -0.05, -6.19, -0.01], ["Mo", -3.13, -12.37, 6.17], ["Mo", -1.52, -10.78, 4.64], ["Mo", 0.0, -9.28, 3.12], ["Mo", -0.02, -12.38, 6.19], ["Mo", 1.61, -10.82, 4.67], ["Mo", -13.91, -4.64, 1.55], ["Mo", -12.33, -6.2, 3.11], ["Mo", -10.85, -4.63, 1.53], ["Mo", -9.27, -3.07, -0.04], ["Mo", -12.32, -9.28, 6.21], ["Mo", -10.83, -7.75, 4.68], ["Mo", -7.73, -4.65, 1.55], ["Mo", -6.18, -3.09, 0.0], ["Mo", -10.81, -10.82, 7.69], ["Mo", -9.2, -9.24, 6.2], ["Mo", -7.79, -7.67, 4.6], ["Mo", -4.63, -4.61, 1.55], ["Mo", -3.1, -3.13, 0.0], ["Mo", -7.67, -10.77, 7.71], ["Mo", -4.59, -7.71, 4.65], ["Mo", -3.12, -6.2, 3.06], ["Mo", -1.5, -4.63, 1.57], ["Mo", 0.0, -3.11, 0.02], ["Mo", 0.0, -6.21, 3.1], ["Mo", -12.42, -3.07, 3.11], ["Mo", -12.32, -6.18, 6.22], ["Mo", -10.82, -4.66, 4.65], ["Mo", -9.31, -3.13, 3.09], ["Mo", -7.73, -1.56, 1.56], ["Mo", -7.78, -4.69, 4.61], ["Mo", -6.2, -3.15, 3.14], ["Mo", -4.64, -1.54, 1.54], ["Mo", -13.89, -20.07, -1.56]]}, "run_times": ["relaxations with the learned potential PET-MAD, and not DFT, 4 runs (200 atoms): 23 to 41 s each on 4 vCPUs (AMD EPYC).", "PBEsol relaxation, in VASP, 5 runs (200 atoms): 509 to 2,782 s each on 32 vCPUs (AMD EPYC, Intel Xeon).", "r²SCAN single point with optical matrix elements, in VASP, 6 runs (200 atoms): 1,743 to 4,595 s each on 32 vCPUs (AMD EPYC, Intel Xeon).", "PBEsol single point with optical matrix elements, in VASP, 6 runs (200 atoms): 1,168 to 2,568 s each on 32 vCPUs (AMD EPYC, Intel Xeon).", "LDA single point with optical matrix elements, in VASP, 6 runs (200 atoms): 1,130 to 3,350 s each on 32 vCPUs (AMD EPYC)."]}